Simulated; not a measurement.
{"formula": "Mg2CdO3", "space_group": "Cc", "property": "band gap", "method": {"name": "HSE06, without phonons or spin–orbit coupling, but for the values that name the coupling", "program": "dft", "known_error": "In our tests on 31 oxides and halides of Zn, Cd, Ga, In, Ge, Sn or Sb, HSE06's gap was nearly always narrower than the measured one, by 0.55 eV on average."}, "notes": ["Coordinates of k are in the reciprocal axes of the conventional cell."], "caution": "The crystal's structure or ground state is in some doubt; see the notes after the results.", "values": {"band_gap_eV": 3.21, "gap_type": "indirect", "valence_top_at": "zone-boundary point k = (0, 1, 0)", "conduction_bottom_at": "Γ", "least_direct_gap_eV": 3.24, "least_direct_gap_at": "Γ", "band_gap_with_spin_orbit_eV": 3.2}, "structure": {"cell": {"a": 5.773, "b": 10.069, "c": 5.73, "beta": 108.78}, "sites": [["Mg", "4a", 0, 0.0827, 0], ["Mg", "4a", 0.0006, 0.2448, 0.4994], ["Cd", "4a", 0.0028, 0.4135, 0.0071], ["O", "4a", 0.3568, 0.0992, 0.1043], ["O", "4a", 0.362, 0.2666, 0.6335], ["O", "4a", 0.4041, 0.4187, 0.1359]], "relaxed_in": "r²SCAN", "starting_structure": "a calculated one from the Alexandria database"}, "ground_state": {"method": "r²SCAN", "program": "dft", "energy_above_hull_meV_per_atom": 126, "band_gap_eV": 2.24, "magnetic_order": "none"}, "notes_on_the_results": {"notes": ["The gap with spin–orbit coupling is HSE06's, less the 0.01 eV that the coupling takes from the gap in r²SCAN on this structure.", "The remaining notes are on the crystal's structure and ground state.", "Another structure of this formula, one from OQMD in space group P-3m1, lies 72 meV per atom below the crystal."]}, "run_times": {"this_property": ["HSE06 single point (12 atoms, 4×4×4 k-mesh): 22 s on 16 vCPUs (AMD EPYC).", "r²SCAN+SOC single point with band energies (12 atoms, 4×4×4 k-mesh, with a search for the band edges over many further k-points): 22 s on 16 vCPUs (AMD EPYC).", "Together these used 12 vCPU-minutes.", "Of these, the runs added for a study of the band edges with spin–orbit coupling (methods run: r²SCAN+SOC) used 5.9 vCPU-minutes.", "A calculation may also rest on runs that weren't added for it."]}}